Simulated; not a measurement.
{"formula": "C14H14Cl2CuN2O2", "space_group": "P-1", "property": "magnetic ground state among collinear orders", "method": {"name": "r²SCAN+rVV10", "program": "dft", "known_error": "On insulators without a U in our tests, it told rightly whether a magnet has a net moment or is an antiferromagnet in 124 of 135, missed measured ordered moments by 0.4 μB on average, and gave an order to 9 of 22 that really have none. Its competing phases and elements may have used any of our builds. Put on one zero, their energies agreed within 0.13 meV per atom in nine of ten, but about one magnetic run in fifty ended in another state."}, "notes": ["The moments are spins alone, and a site's is that within a sphere whose radius is about 0.4 of its atom's shortest bond.", "r²SCAN binds monovalent Cu in oxides too weakly against divalent Cu and the metal, by about 0.1 eV for each Cu atom in our test against measurement. So it makes Cu₂O unstable against CuO and Cu, though the real one is stable. r²SCAN binds monovalent Cu in halides too weakly against divalent Cu and the metal, by 0.3 to 0.5 eV for each Cu atom in our tests against measurement. So it makes the real CuCl, CuBr and CuI unstable, and halides with less Cu too stable.", "Without a U, the gap in r²SCAN+rVV10 of a compound with moments on an open d shell can be several times too narrow."], "caution": "Some of these results are doubtful; see the notes after them.", "structure": {"cell": {"a": 7.315, "b": 7.236, "c": 7.883, "alpha": 99.33, "beta": 108.28, "gamma": 109.48}, "sites": [["N", "2i", 0.1875, 0.1472, 0.8888], ["H", "2i", 0.1746, 0.6344, 0.4545], ["H", "2i", 0.1601, 0.3322, 0.5213], ["H", "2i", 0.1761, 0.8319, 0.6166], ["H", "2i", 0.3033, 0.6687, 0.0512], ["H", "2i", 0.3993, 0.8754, 0.5544], ["H", "2i", 0.4512, 0.1507, 0.0869], ["H", "2i", 0.4514, 0.5719, 0.337], ["Cu", "1a", 0, 0, 0], ["C", "2i", 0.1045, 0.1973, 0.7341], ["C", "2i", 0.1293, 0.8666, 0.3414], ["C", "2i", 0.228, 0.8014, 0.5033], ["C", "2i", 0.2302, 0.2979, 0.6486], ["C", "2i", 0.394, 0.1946, 0.9619], ["C", "2i", 0.4455, 0.3474, 0.7248], ["C", "2i", 0.4706, 0.7049, 0.1161], ["O", "2i", 0.2328, 0.9687, 0.2677], ["Cl", "2i", 0.0299, 0.3122, 0.1711]], "relaxed_in": "r²SCAN+rVV10", "starting_structure": "a measured one from the Crystallography Open Database"}, "values": {"magnetic_order": "ferromagnetic", "kind_of_order_is_decided_in_this_method": false, "net_moment_μB_per_formula_unit": 1.0, "magnetisation_T": 0.033, "site_moments_μB": {"N": 0.05, "Cu": 0.62, "Cl": 0.09}}, "ground_state": {"method": "r²SCAN+rVV10", "program": "dft", "energy_above_hull_meV_per_atom": 233}, "notes_on_the_results": {"notes": ["Its volume ends 6% smaller than in the measured structure from which it began. The calculation leaves out thermal and zero-point expansion.", "The magnetic order is undecided, since the lowest states are too close to rank with confidence. One of them has opposed spins and no net moment, and the values are for another. The spins lie 7.2 Å or more apart and hardly couple, so they would be paramagnetic at all but the lowest temperatures.", "This is the lowest state found from nine collinear starts. With the full k-points, and relaxed only where that promised a gain, the best other state, in which the share of Cu–Cu pairs that are opposed is none at 7.24 Å, none at 7.31 Å and all at 7.88 Å, lies within 0.1 meV per Cu of it."]}}